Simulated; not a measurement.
{"formula": "Na2MgGeS4", "space_group": "I-4", "property": "band gap", "method": {"name": "HSE06, without phonons or spin–orbit coupling, but for the values that name the coupling", "program": "dft", "known_error": "In our tests on 150 semiconductors to which it gave 1 to 4 eV, HSE06 missed the measured gap by 0.3 eV on average, and was up to about 1 eV too narrow in ionic ones."}, "structure": {"cell": {"a": 6.444, "c": 9.162}, "sites": [["Na", "2a", 0, 0, 0], ["Na", "2c", 0, 0.5, 0.25], ["Mg", "2b", 0, 0, 0.5], ["Ge", "2d", 0, 0.5, 0.75], ["S", "8g", 0.1895, 0.2762, 0.6227]], "relaxed_in": "r²SCAN", "starting_structure": "a calculated one from the Open Quantum Materials Database"}, "values": {"band_gap_eV": 3.99, "gap_type": "direct", "valence_top_at": "Γ", "conduction_bottom_at": "Γ", "least_direct_gap_eV": 3.99, "band_gap_with_spin_orbit_eV": 3.98}, "ground_state": {"method": "r²SCAN", "program": "dft", "energy_above_hull_meV_per_atom": 19, "band_gap_eV": 3.44, "magnetic_order": "none"}, "notes_on_the_results": {"notes": ["The gap with spin–orbit coupling is HSE06's, less the 0.01 eV that the coupling takes from the gap in r²SCAN on this structure."]}, "run_times": {"this_property": ["HSE06 single point with band energies (8 atoms, 3×3×3 k-mesh, bands at 6 k-points): 9 s on 16 vCPUs (AMD EPYC).", "r²SCAN+SOC single point with band energies (8 atoms, 4×4×4 k-mesh, with a search for the band edges over many further k-points): 12 s on 16 vCPUs (Intel Xeon).", "Together these used 5.6 vCPU-minutes.", "Of these, the runs added for a study of the band edges with spin–orbit coupling (methods run: r²SCAN+SOC) used 3.2 vCPU-minutes.", "A calculation may also rest on runs that weren't added for it."]}}